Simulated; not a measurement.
{"formula": "CrNb2Te4", "space_group": "C2/m", "property": "magnetic moments under pressure", "method": {"name": "r²SCAN, from cells of slightly less and more volume with the shape and atoms relaxed, at 0 K", "program": "dft", "known_error": "In our tests of r²SCAN on three strongly magnetic metals, the net moment's fall with pressure was within 12% of the measured one in two of them, but three times too small in YFe₂, and in 29 crystals whose d ln m/d ln V was 1 or more, another meta-GGA found no magnetic order in half, and typically differed by a factor of two in the rest."}, "notes": ["The values leave out spin–orbit coupling.", "The remaining notes are on the crystal's structure and ground state.", "r²SCAN can give a metal moments that are too large, or that the real one lacks, and can choose the wrong order."], "structure": {"cell": {"a": 14.862, "b": 3.741, "c": 6.822, "beta": 115.45}, "sites": [["Cr", "2a", 0, 0, 0], ["Nb", "4i", 0.2558, 0, 0.3279], ["Te", "4i", 0.1007, 0, 0.4479], ["Te", "4i", 0.36, 0, 0.0205]], "relaxed_in": "r²SCAN", "starting_structure": "a calculated one from the Alexandria database"}, "values": {"log_moment_slope_with_log_volume": 0.64, "hydrostatic_bulk_modulus_GPa": 62.8}, "ground_state": {"method": "r²SCAN", "program": "dft", "energy_above_hull_meV_per_atom": 15, "magnetic_order": "antiferromagnetic"}, "notes_on_the_results": {"notes": ["With 2% less and more volume (steps of 0.02 in ln V), and the shape and atoms relaxed, in the same magnetic order, the pressure changes by +1.33 and −1.18 GPa, which is a bulk modulus of 62.8 GPa. Each 1% of volume changes a by 0.40%, b by 0.33% and c by 0.30%, and the angles too.", "The integral of the spin density's size, which is 0.64 μB per atom, changes by −1.29% when squeezed and by +1.27% when stretched, so d ln m/d ln V is 0.64."]}, "run_times": {"this_property": ["r²SCAN relaxation in a fixed cell, 9 runs (14 atoms, 294 k-points, spin-polarised): from 50 s (3 steps) to 1.8 min (4 steps) on 16 vCPUs, summing to 11 min."]}}